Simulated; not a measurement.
{"formula": "K3Mo10O30", "space_group": "C2/m", "property": "sound speeds, the Debye temperature, and rough estimates of the thermal conductivity", "method": {"name": "Christoffel's equation for sound, starting from the crystal as relaxed in BLYP", "program": "dft", "run_in": "BLYP", "by_quantity": ["Debye temperature, longitudinal speed of sound, transverse speed of sound: BLYP, from the elastic constants"], "in_general": "The elastic constants, from strained cells in the ground state's own method, give the speeds and the Debye temperature. Cahill's model gives the conductivity of a glass, and Slack's formula a rough one for the crystal, with no scattering calculated and the anharmonicity guessed from Poisson's ratio. In our test on 51 measured crystals, with r²SCAN's elastic constants, Slack's was typically off by a factor of 2.6, either way. The ground state's own program gives the stresses. Our own scripts fit the elastic constants to them, and apply the published formulas."}, "caution": "Some of these results are doubtful; see the notes after them.", "structure": {"cell": {"a": 19.565, "b": 7.624, "c": 10.551, "beta": 121.04}, "sites": [["K", "2a", 0, 0, 0], ["K", "4i", 0.3148, 0, 0.7651], ["Mo", "4i", 0.2784, 0, 0.3312], ["Mo", "8j", 0.0748, 0.2452, 0.4532], ["Mo", "8j", 0.1396, 0.251, 0.847], ["O", "4e", 0.25, 0.25, 0], ["O", "4i", 0.0773, 0, 0.4854], ["O", "4i", 0.1437, 0, 0.8306], ["O", "4i", 0.1862, 0, 0.1713], ["O", "4i", 0.2579, 0, 0.4721], ["O", "4i", 0.3449, 0, 0.1884], ["O", "4i", 0.4179, 0, 0.5143], ["O", "8j", 0.0392, 0.2517, 0.6485], ["O", "8j", 0.0951, 0.2765, 0.9488], ["O", "8j", 0.093, 0.2449, 0.3111], ["O", "8j", 0.1812, 0.2608, 0.6536]], "relaxed_in": "BLYP", "starting_structure": "a measured one from the Crystallography Open Database"}, "values": {"longitudinal_sound_speed_of_a_polycrystal_in_km/s": 4.21, "shear_sound_speed_of_a_polycrystal_in_km/s": 2.43, "Debye_mean_of_the_sound_speeds_in_km/s": 2.25, "highest_sound_speed_in_any_direction_in_km/s": 7.41, "lowest_sound_speed_in_any_direction_in_km/s": 1.44, "acoustic_impedance_of_a_polycrystal_in_MRayl": 16.1, "Debye_temperature_from_the_elastic_constants_in_K": 267, "least_lattice_thermal_conductivity_at_300_K_by_Cahill's_model_in_W/(m_K)": 0.75, "lattice_thermal_conductivity_at_300_K_by_Slack's_formula_in_W/(m_K)": null}, "notes_on_the_results": {"notes": ["Sound, from the elastic constants by the DFT code's BLYP: in a polycrystal 4.21 km/s lengthwise and 2.43 in shear, from a bulk modulus of 37.7 GPa, a shear modulus of 22.6 GPa and a density of 3.83 g/cm³. Its acoustic impedance is 16.1 MRayl.", "The three waves' speeds in km/s are 2.96, 2.21 and 2.12 along a; 7.41, 3.18 and 1.47 along b; 3.35, 2.21 and 1.93 along c. Over all directions they range from 1.44 to 7.41.", "Debye temperature: 267 K, from a mean speed of 2.25 km/s, which is over the single crystal's directions and weights the slowest waves most.", "Cahill's model gives 0.75 W/(m K) at 300 K for the conductivity that its lattice would have as a glass, which is roughly the least that it could have.", "In BLYP it is a metal, whose electrons carry and scatter heat, so Slack's estimate is left out.", "A strain moves atoms by up to 0.14 Å, so a constant may depend on the strain's size."]}, "run_times": {"this_calculation": ["BLYP relaxation in a fixed cell for the elastic constants, 19 runs (43 atoms, 245 k-points): from 4.4 min (9 steps) to 28 min (12 steps) on 16 vCPUs, summing to 3.1 h.", "BLYP single point for the elastic constants (43 atoms, 245 k-points): 37 s on 16 vCPUs (AMD EPYC).", "Together these used 50 vCPU-hours."]}}